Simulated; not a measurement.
{"formula": "Rb8Rh3O8", "space_group": "C2/m", "property": "electric field gradients and quadrupole couplings", "method": {"name": "r²SCAN+rVV10", "program": "dft", "known_error": "In our tests on 74 crystals, none a known magnet or with a U, 83 quadrupole couplings lay typically 10% from the measured ones, but small ones can be far off, and in four salts with nearly degenerate d orbitals Fe's Mössbauer splittings were mostly 1.6 to 3 times too large."}, "notes": ["The gradients are for atoms at rest. Vzz is the tensor's principal value of largest size. A coupling is the size of eQVzz/h, for the isotope's tabulated quadrupole moment Q (Stone, IAEA, INDC(NDS)-0833, 2021). A site's number counts its element's sites in the structure's order.", "The gradients are those of the magnetic state, whose order, uneven filling of the orbitals or slight distortion can give a site a gradient or an asymmetry that the structure's symmetry forbids. Where it makes a site's atoms differ, the largest is given. An NQR line leaves out the hyperfine field of that order, which would split it.", "The remaining notes are on the crystal's structure and ground state.", "Without a U, r²SCAN+rVV10 can turn an insulating oxide or halide with moments into a metal.", "r²SCAN+rVV10 can give a metal moments that are too large, or that the real one lacks, and can choose the wrong order."], "caution": "Some of these results are doubtful; see the notes after them.", "structure": {"cell": {"a": 19.974, "b": 5.693, "c": 8.001, "beta": 106}, "sites": [["Rb", "4i", 0.1028, 0, 0.4659], ["Rb", "4i", 0.1647, 0, 0.9534], ["Rb", "4i", 0.3046, 0, 0.7213], ["Rb", "4i", 0.4794, 0, 0.2503], ["Rh", "2a", 0, 0, 0], ["Rh", "4i", 0.3114, 0, 0.2987], ["O", "4i", 0.0222, 0, 0.7912], ["O", "4i", 0.2259, 0, 0.3345], ["O", "4i", 0.3236, 0, 0.0828], ["O", "4i", 0.3898, 0, 0.4833]], "relaxed_in": "r²SCAN+rVV10", "starting_structure": "a calculated one from the Alexandria database"}, "values": {"sites": {"Rb1": {"Vzz_1e21_V_per_m2": -5.07, "asymmetry": 0.92, "Vzz_axis": "along b (towards a neighbouring O)", "isotope": "87Rb", "quadrupole_coupling_size_MHz": 16.4, "highest_NQR_line_MHz": 9.26}, "Rb2": {"Vzz_1e21_V_per_m2": 7.41, "asymmetry": 0.13, "Vzz_axis": "at 89° to its shortest bond (to O)", "isotope": "87Rb", "quadrupole_coupling_size_MHz": 23.9, "highest_NQR_line_MHz": 12.0}, "Rb3": {"Vzz_1e21_V_per_m2": 6.76, "asymmetry": 0.21, "Vzz_axis": "at 84° to its shortest bond (to O)", "isotope": "87Rb", "quadrupole_coupling_size_MHz": 21.8, "highest_NQR_line_MHz": 11.0}, "Rb4": {"Vzz_1e21_V_per_m2": -4.9, "asymmetry": 0.61, "Vzz_axis": "along b (towards a neighbouring O)", "isotope": "87Rb", "quadrupole_coupling_size_MHz": 15.8, "highest_NQR_line_MHz": 8.38}, "Rh1": {"Vzz_1e21_V_per_m2": 9.78, "asymmetry": 0.48}, "Rh2": {"Vzz_1e21_V_per_m2": -36.9, "asymmetry": 0.14}, "O1": {"Vzz_1e21_V_per_m2": 3.7, "asymmetry": 0.24, "isotope": "17O", "quadrupole_coupling_size_MHz": 2.29, "highest_NQR_line_MHz": 0.678}, "O2": {"Vzz_1e21_V_per_m2": -9.55, "asymmetry": 0.68, "isotope": "17O", "quadrupole_coupling_size_MHz": 5.91, "highest_NQR_line_MHz": 1.65}, "O3": {"Vzz_1e21_V_per_m2": -10.7, "asymmetry": 0.6, "isotope": "17O", "quadrupole_coupling_size_MHz": 6.65, "highest_NQR_line_MHz": 1.88}, "O4": {"Vzz_1e21_V_per_m2": -12.5, "asymmetry": 0.6, "isotope": "17O", "quadrupole_coupling_size_MHz": 7.72, "highest_NQR_line_MHz": 2.18}}}, "ground_state": {"method": "r²SCAN+rVV10", "program": "dft", "energy_above_hull_meV_per_atom": 59, "magnetic_order": "ferromagnetic", "kind_of_order_is_decided_in_this_method": false}, "notes_on_the_results": {"notes": ["At Rh1, Rh2, O1, O2, O3 and O4, a coarser mesh of k-points may change the gradient by up to a quarter, or by 0.04 × 10²¹ V/m² where it is small.", "Where the asymmetry is near 1, Vzz's sign and axis say little.", "The remaining notes are on the crystal's structure and ground state.", "The magnetic order is undecided, since the lowest states are too close to rank with confidence.", "The ground state leaves out spin–orbit coupling, which is strong on Rh, and can change or remove the moments, and with them the order and any gap."]}, "run_times": {"this_property": ["r²SCAN+rVV10 single point with electric field gradients, 2 runs (19 atoms, spin-polarised): 97 s (200 k-points) and 4.3 min (450 k-points) on 16 vCPUs (Intel Xeon)."]}}